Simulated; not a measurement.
{"formula": "Ba2VH6", "space_group": "Fm-3m", "property": "band gap", "method": {"name": "HSE06, without phonons or spin–orbit coupling", "program": "dft", "known_error": "In our tests on 44 magnetic insulators of 3d metals, HSE06 missed the measured gap, mostly an edge of absorption, by 0.7 eV on average, and was usually too wide."}, "notes": ["Whether the gap is direct is judged in the zone of the magnetic cell, which is twice as large as the crystal's primitive cell and folds its bands.", "HSE06 can open a false gap in a magnetic chalcogenide, pnictide or intermetallic compound of V, Cr, Fe, Co or Ni that is really a metal, or make a real gap far too wide: in one of our tests three times the measured one.", "Excitations within a partly filled d shell can absorb light far below this gap.", "The remaining notes are on the crystal's structure and ground state.", "r²SCAN can choose the wrong magnetic order, or give one to a crystal that really has none."], "structure": {"cell": {"a": 8.101}, "sites": [["Ba", "8c", 0.25, 0.25, 0.25], ["V", "4a", 0, 0, 0], ["H", "24e", 0.2277, 0, 0]], "relaxed_in": "r²SCAN", "starting_structure": "a calculated one, made by putting other elements into a structure from the Materials Project or the Crystallography Open Database and relaxing it with the learned potential PET-OMat"}, "values": {"band_gap_eV": 2.92, "gap_type": "indirect", "least_direct_gap_eV": 3.05}, "ground_state": {"method": "r²SCAN", "program": "dft", "energy_above_hull_meV_per_atom": 0, "band_gap_eV": 1.85, "magnetic_order": "antiferromagnetic"}, "run_times": {"this_property": ["HSE06 single point (18 atoms, 32 k-points, spin-polarised): 16 s on 16 vCPUs (AMD EPYC)."]}}